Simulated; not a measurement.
{"material": "amorphous Sb₂₀Ag₁₅Ge₁₅Se₅₀", "nominal_atomic_percent": {"Ag": 15.0, "Ge": 15.0, "Sb": 20.0, "Se": 50.0}, "how_its_cells_were_made": "The learned potential PET-MAD-S 1.6 cooled 6 melts of about 100 atoms (starting temperature 1100 to 1200 K) at 8.6 to 9.4 K/ps, under 1 GPa and with its pressure corrected to DFT's, to 45% of their starting temperature, and then to 300 K in a few ps. VASP, in r²SCAN+rVV10 without spin, then relaxed each glass's atoms and volume at 0 K. The melts were cooled under a load, which was chosen to bring six trial glasses near their measured densities. So fast a quench leaves more disorder than a real glass has, and the composition may really crystallise or unmix.", "cell": "Number 1 of 6. One cell's values scatter about the glass's.", "atoms_in_the_cell": {"Ag": 15, "Ge": 15, "Sb": 19, "Se": 49}, "structure": {"method": "A learned potential's quench, last relaxed in r²SCAN+rVV10 by our DFT code.", "cubic_cell_side_angstrom": 13.87, "positions_angstrom": {"Ag": [[12.51, 5.36, 11.14], [1.12, 10.72, 7.4], [2.36, 12.01, 12.7], [7.02, 0.15, 6.97], [4.69, 11.05, 0.56], [4.76, 9.27, 9.64], [0.29, 2.2, 13.06], [3.84, 9.82, 3.02], [4.41, 10.98, 5.58], [7.23, 11.51, 5.83], [6.42, 2.92, 4.38], [4.76, 3.09, 8.83], [8.07, 5.05, 9.91], [7.01, 2.11, 1.43], [2.12, 1.97, 5.87]], "Ge": [[3.46, 13.13, 8.98], [8.33, 8.05, 8.45], [1.68, 5.51, 7.67], [3.32, 3.25, 1.13], [13.33, 2.19, 6.8], [11.02, 6.88, 9.69], [1.51, 5.54, 4.16], [12.94, 9.45, 2.38], [3.41, 0.93, 0.33], [10.44, 11.29, 4.0], [6.63, 5.61, 13.81], [13.85, 1.89, 2.94], [8.43, 4.37, 12.38], [2.84, 7.32, 10.0], [9.19, 13.85, 2.04]], "Sb": [[12.8, 5.79, 5.08], [3.39, 1.83, 11.66], [9.24, 3.39, 6.55], [11.39, 4.56, 1.55], [5.04, 13.68, 3.9], [12.85, 9.55, 6.38], [6.91, 11.86, 8.68], [11.16, 1.98, 10.47], [8.1, 10.54, 0.27], [13.27, 12.41, 9.44], [7.08, 0.48, 12.02], [5.08, 7.32, 5.71], [8.52, 6.55, 3.32], [12.2, 11.12, 0.38], [5.17, 9.4, 12.28], [11.22, 11.93, 6.48], [1.5, 13.26, 6.06], [2.06, 7.47, 0.71], [13.23, 9.17, 11.74]], "Se": [[12.16, 2.13, 1.04], [5.76, 2.82, 11.38], [2.16, 10.07, 0.94], [9.15, 12.85, 13.63], [8.32, 13.81, 9.76], [11.84, 9.25, 9.61], [0.42, 10.04, 4.23], [11.91, 13.48, 11.36], [10.4, 9.35, 13.75], [7.08, 7.49, 1.39], [8.78, 2.13, 13.3], [9.01, 4.1, 2.58], [10.05, 6.81, 7.38], [0.78, 7.02, 11.59], [6.1, 9.32, 4.41], [2.81, 12.32, 3.84], [10.97, 1.62, 7.83], [3.62, 10.92, 8.02], [5.42, 4.24, 1.66], [13.46, 3.01, 10.59], [6.04, 7.41, 8.21], [1.31, 13.8, 0.46], [5.18, 6.72, 12.25], [1.3, 0.35, 9.14], [1.93, 7.81, 7.64], [1.09, 10.83, 10.71], [8.78, 7.41, 10.69], [13.19, 5.08, 7.56], [6.88, 5.49, 5.08], [13.43, 7.29, 1.42], [4.01, 2.1, 3.88], [8.37, 1.4, 5.15], [5.37, 13.57, 1.14], [4.41, 12.92, 11.12], [2.83, 4.45, 5.87], [10.81, 9.0, 3.44], [4.43, 0.82, 7.5], [8.21, 11.79, 3.34], [8.86, 10.28, 7.78], [10.57, 5.43, 13.12], [7.46, 3.23, 8.33], [11.59, 12.74, 2.41], [1.19, 4.1, 2.27], [12.9, 13.72, 5.43], [2.41, 4.04, 12.94], [2.79, 4.75, 9.58], [3.01, 7.16, 3.28], [7.44, 10.39, 11.64], [12.31, 3.18, 4.64]]}}, "density": {"method": "The volume that VASP's r²SCAN+rVV10 gave after the learned potential's quench.", "known_error": "It was about 4% under the measured density in 32 chalcogenide glasses and films.", "g_per_cm3": 5.53}, "thermal_conductivity": {"method": "Calculated by the harmonic theory of Allen and Feldman, in r²SCAN+rVV10 without spin, by our plane-wave PAW DFT code. That relaxed the cell's atoms again at its volume, to 0.003 eV/Å, and found its force constants by perturbation theory, at 420 eV and Γ. They were interpolated to 4×4×4 wavevectors, with the long-ranged forces of the Born charges. A mode's diffusivity sums its couplings to the others by the heat flux, and we gave that sum's delta function a Gaussian's standard deviation of 0.36 meV, which is four spacings of the lower half of the modes. The modes have Bose–Einstein statistics, and the structure is frozen at every temperature. Anharmonicity, the long free paths of sound waves, any electrons' heat and a film's interfaces are left out.", "known_error": "It usually reads low, and it failed its check on changes. For about 35 chalcogenide glasses and films at room temperature, it gave a median of about 0.75 of the measured value, and 0.6 to 1.15 for eight in ten. Most bulk selenides read about 0.7, as did Ge₂Sb₂Te₅, the best-measured film, while one laboratory's films and two Te-rich glasses mostly read high. It followed the changes among bulk Ge–Ga–Se glasses, but among like tellurides it did worse than assuming none. Other temperatures are unchecked, and many such glasses soften or crystallise below 600 K.", "at_300_k_w_per_m_k": 0.167, "along_x_y_and_z_at_300_k_w_per_m_k": [0.154, 0.171, 0.175], "by_temperature_w_per_m_k": {"100 K": 0.152, "150 K": 0.161, "200 K": 0.164, "250 K": 0.166, "300 K": 0.167, "400 K": 0.168, "500 K": 0.168, "600 K": 0.169}}, "dielectric_response": {"method": "Perturbation theory in r²SCAN+rVV10 by our DFT code, on one shifted k-point, with the ions' part from the harmonic modes at Γ. One soft mode can dominate that part in a cell.", "known_error": "These weren't checked against measurements, and defect levels in a quenched cell's gap can inflate them. In 99 chalcogenide cells the electronic constant was a median 6% above that of a method in VASP, and the static one 9%. In this cell, the program warned that the k-points may be too few for this response.", "electronic_dielectric_constant": 12.9, "static_dielectric_constant": 23.8, "mean_born_charges_e": {"Ag": 1.01, "Ge": 2.47, "Sb": 2.34, "Se": -1.97}}, "run_times": ["r²SCAN+rVV10 relaxation, perturbation theory with a field and Allen–Feldman sums in our DFT code (98 atoms): 3,883 s on 16 vCPUs (AMD EPYC)."]}